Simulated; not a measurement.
{"material": "amorphous SiO₂/largely crystalline HfO₂ with an oxide layer of 50% Al and 50% Hg", "family": "dipole layers between amorphous silica and largely crystalline hafnia", "design": {"dopant": "Hg", "codopant": "Al", "share": 50}, "added_cations_1e14_per_cm2": {"Al": 3.63, "Hg": 3.63}, "method": "Learned potentials made this structure. NEP89 quenched the two films, and PET-MAD relaxed them, and then, with every mass set to 25 u, melted the middle of the stack at 5000 K, held it at 3200 K for 4.5 ps, cooled it to 1400 K in 9 ps and then to 100 K, and relaxed it. r²SCAN at 500 eV (PAW, Γ point, dipole correction) then relaxed it for up to 12 steps, towards 0.12 eV/Å. Atoms tagged 0 stayed where the potentials put them, and those tagged 2 moved as one body. The undoped stacks' and crystalline oxides' values were calculated beforehand in the DFT code, with the same PAW files. A threshold shift is the vacuum step of a blank, which is the same stack with a layer of HfO₂, less this stack's.", "check_against_measurements": "This method missed its check: for six elements, differences between mean shifts were 0.32 V off, where 0.25 was allowed and predicting no change gives 0.44. That supports a large change's direction, and not its size. The other quantities are unchecked. Measured with Al alone, in other stacks: +40 mV for each 10¹⁴/cm² (Suarez-Segovia et al., IEEE Electron Device Letters), and +0.12 V for 0.56 nm of its oxide (Zheng et al., IEEE Transactions on Electron Devices, 2022). No measured shift was compared for Hg.", "limits": "There is no silicon channel, gate metal or fixed charge, and the layer was put at the interface by hand. The potentials have no explicit long-range electrostatics. PET-MAD's energies favour large dipoles more than r²SCAN's do, so it probably exaggerates differences between layers. The slab's free faces can set its gap. The melt's height is fixed by an assumed volume for each oxide, which the added thickness mostly repeats.", "note": "This is one small glass. Its step scatters from glass to glass by 0.6 to 1.2 V, depending on the layer, so only the mean of many is a prediction. A state's shares are as the DFT code divides it among the atoms, and another division would give other shares.", "zero_of_the_shifts": "The blank only adds HfO₂ to HfO₂, which should shift nothing, yet its vacuum step lies 0.26 ± 0.05 V from that of the stack with no layer, for an unknown cause. So the zero of these shifts is unsure by about that much, and those from the blank were mostly more negative than the measured ones.", "threshold_shift_of_all_cells_V": {"mean": -0.323, "standard_error": 0.075, "cells": 103, "mean_from_the_stack_with_no_layer": -0.052}, "r2SCAN": {"vacuum_step_hafnia_less_silica_eV": -0.653, "slab_gap_eV": 3.248, "highest_filled_state_shares": {"O": 0.92, "Si": 0.0, "Hf": 0.03, "Hg": 0.05, "Al": 0.0}, "lowest_empty_state_shares": {"O": 0.51, "Si": 0.05, "Hf": 0.04, "Hg": 0.39, "Al": 0.01}, "threshold_shift_V": -0.517, "largest_force_left_eV_per_angstrom": 0.119, "dopants": {"Al": {"effective_coordination_number": 4.2, "oxygen_bond_angstrom": 1.816, "share_of_its_oxygens_on_Si": 0.08, "share_of_its_oxygens_on_Hf": 0.83}, "Hg": {"effective_coordination_number": 2.56, "oxygen_bond_angstrom": 2.075, "share_of_its_oxygens_on_Si": 0.36, "share_of_its_oxygens_on_Hf": 0.64}}, "Si_O_Si_bridges": 43, "oxygens_on_one_Si": 10, "O_O_bonds": 0}, "structure_from_the_learned_potentials": {"cell_angstrom": [10.5, 10.5, 29.0], "elements": "O O O O O Si Si O O O O O O O Si O O Si O O O Si Si Si Si O O Si O O O Si O Si O O O O O O O Si O O O Si O Si O O Si Si O O Si O Si O O Si Si O O O Si O Si O O Si O Si Hf Hf Hf Hf Hf O O O O Hf O O Hf O Hf Hf Hf O O O O Hf O Hf O O O O O O O O O O O O O O O Hf Hf O Hf O Hf O O O Hf O Hf O O O O Hf O Hf O Hf Hf Hf O O O O O O O O O Hf Hg Al Al O O O O O Al O O Hg Hg Hg O Al O O", "tags": "111011110011111000011110100010110000011011011000010000010010110001100001212121212122212122111222111222212211211212212212111122111111212212212211111111111111111111", "positions_angstrom": [[4.358, 4.763, 14.787], [2.072, 8.226, 10.81], [2.173, 4.512, 10.118], [6.349, 4.383, 5.866], [7.081, 8.883, 9.526], [3.736, 8.686, 15.973], [1.841, 3.921, 11.586], [4.921, 7.241, 11.727], [3.03, 7.819, 6.219], [0.044, 4.913, 8.597], [10.342, 0.232, 10.119], [8.159, 3.688, 12.116], [8.522, 9.762, 11.753], [6.026, 4.998, 11.582], [1.193, 8.16, 12.202], [4.617, 9.996, 6.387], [5.6, 1.878, 5.873], [1.66, 4.864, 8.653], [2.139, 3.711, 7.621], [1.141, 4.997, 14.996], [7.567, 7.259, 11.529], [6.613, 3.495, 11.623], [2.453, 9.115, 9.485], [7.954, 4.515, 6.131], [6.178, 6.499, 11.045], [3.749, 8.804, 8.568], [10.024, 2.492, 7.552], [2.183, 3.877, 6.0], [6.591, 2.923, 10.07], [4.959, 3.397, 7.946], [0.698, 9.83, 12.479], [9.518, 3.086, 11.546], [3.728, 3.622, 5.57], [8.817, 10.15, 6.267], [9.662, 0.844, 5.535], [1.021, 2.878, 5.405], [1.15, 9.013, 8.565], [5.915, 2.474, 12.613], [6.262, 6.485, 9.405], [2.187, 6.271, 8.058], [0.256, 4.044, 11.933], [3.157, 1.229, 11.025], [5.723, 0.973, 8.345], [9.543, 8.3, 9.879], [2.624, 0.137, 9.981], [6.803, 7.678, 8.418], [1.872, 5.429, 5.591], [10.202, 9.527, 9.049], [5.679, 7.827, 7.249], [3.524, 0.381, 12.408], [5.149, 3.364, 6.318], [10.038, 2.383, 5.924], [9.385, 9.998, 7.768], [8.171, 4.303, 7.746], [5.798, 0.552, 6.763], [4.221, 2.096, 10.208], [9.48, 3.697, 8.494], [8.848, 3.365, 5.384], [9.775, 1.604, 12.219], [4.233, 8.568, 7.054], [8.173, 8.527, 10.729], [9.353, 3.016, 9.941], [7.244, 10.468, 6.384], [8.555, 5.945, 5.614], [9.135, 7.288, 6.334], [2.073, 2.281, 11.611], [5.399, 2.365, 9.132], [8.223, 7.359, 7.692], [0.26, 7.228, 6.511], [1.817, 6.752, 6.547], [8.934, 8.699, 5.532], [9.921, 0.103, 11.677], [0.983, 1.376, 23.179], [4.999, 4.944, 19.486], [3.578, 3.127, 22.094], [8.01, 6.831, 17.441], [8.826, 6.627, 22.071], [3.8, 3.176, 19.954], [2.461, 4.875, 21.799], [6.358, 3.235, 19.348], [7.706, 4.878, 21.786], [2.446, 3.21, 18.268], [4.948, 3.131, 23.568], [7.39, 10.121, 23.604], [6.242, 1.375, 23.19], [0.095, 0.666, 15.078], [3.578, 6.628, 22.092], [7.892, 3.138, 17.921], [8.824, 10.126, 22.07], [2.135, 3.124, 23.615], [6.541, 3.755, 16.635], [9.342, 8.525, 17.85], [6.903, 8.773, 17.884], [6.243, 4.876, 23.188], [10.193, 3.126, 23.546], [0.987, 4.874, 23.181], [9.417, 6.087, 15.972], [8.968, 10.158, 19.941], [8.793, 4.931, 18.065], [4.988, 1.383, 21.609], [4.988, 8.377, 21.607], [7.392, 6.627, 23.602], [2.133, 6.627, 23.608], [3.933, 10.343, 19.933], [7.707, 8.376, 21.783], [10.235, 1.38, 21.589], [6.275, 6.006, 18.357], [6.541, 0.677, 18.219], [10.236, 8.38, 21.591], [3.939, 4.624, 17.767], [1.138, 3.198, 19.825], [6.244, 8.374, 23.186], [5.391, 5.342, 16.34], [7.391, 3.128, 23.604], [0.987, 8.378, 23.179], [3.35, 8.798, 17.561], [3.576, 10.13, 22.091], [4.947, 10.13, 23.563], [1.357, 1.473, 17.946], [2.132, 10.127, 23.612], [2.661, 10.427, 18.405], [3.963, 6.566, 20.009], [5.192, 1.571, 19.469], [6.812, 6.678, 15.922], [10.194, 6.628, 23.545], [4.947, 6.628, 23.567], [9.083, 3.017, 19.819], [1.785, 0.49, 14.222], [3.857, 1.569, 17.96], [2.73, 5.804, 14.261], [0.869, 4.356, 17.621], [10.376, 4.927, 19.439], [8.824, 3.127, 22.071], [10.457, 1.428, 19.501], [2.46, 1.379, 21.796], [10.235, 4.875, 21.593], [2.69, 2.03, 14.907], [2.462, 8.38, 21.798], [4.986, 4.881, 21.608], [1.055, 9.972, 19.505], [10.191, 10.132, 23.545], [7.706, 1.376, 21.793], [5.088, 9.559, 15.744], [10.423, 8.178, 19.534], [4.445, 9.087, 12.145], [10.372, 4.535, 16.157], [6.393, 10.102, 16.693], [3.815, 7.115, 15.605], [9.304, 3.041, 16.159], [2.182, 7.588, 13.316], [0.999, 6.581, 19.296], [2.757, 4.689, 12.609], [8.285, 10.038, 18.288], [9.156, 1.169, 17.895], [9.008, 6.68, 19.944], [9.729, 6.78, 14.105], [5.297, 8.213, 19.32], [4.41, 2.533, 13.947], [10.284, 7.375, 12.256], [9.302, 1.24, 16.045], [7.908, 0.12, 16.043], [2.554, 9.524, 15.225]]}, "structure_after_r2SCAN": {"cell_angstrom": [10.5, 10.5, 29.0], "elements": "O O O O O Si Si O O O O O O O Si O O Si O O O Si Si Si Si O O Si O O O Si O Si O O O O O O O Si O O O Si O Si O O Si Si O O Si O Si O O Si Si O O O Si O Si O O Si O Si Hf Hf Hf Hf Hf O O O O Hf O O Hf O Hf Hf Hf O O O O Hf O Hf O O O O O O O O O O O O O O O Hf Hf O Hf O Hf O O O Hf O Hf O O O O Hf O Hf O Hf Hf Hf O O O O O O O O O Hf Hg Al Al O O O O O Al O O Hg Hg Hg O Al O O", "tags": "111011110011111000011110100010110000011011011000010000010010110001100001212121212122212122111222111222212211211212212212111122111111212212212211111111111111111111", "positions_angstrom": [[4.635, 5.049, 14.716], [2.153, 8.352, 10.802], [2.186, 4.501, 10.112], [6.349, 4.383, 5.866], [7.082, 8.897, 9.514], [3.934, 9.06, 15.845], [1.896, 3.988, 11.619], [4.955, 7.258, 11.802], [3.03, 7.819, 6.219], [0.044, 4.913, 8.597], [10.348, 0.243, 10.103], [8.215, 3.799, 12.074], [8.545, 9.784, 11.739], [6.032, 5.006, 11.551], [1.276, 8.309, 12.188], [4.617, 9.996, 6.387], [5.6, 1.878, 5.873], [1.66, 4.864, 8.653], [2.139, 3.711, 7.621], [1.384, 5.34, 14.979], [7.583, 7.28, 11.518], [6.681, 3.531, 11.589], [2.465, 9.204, 9.456], [7.954, 4.515, 6.131], [6.185, 6.52, 11.063], [3.749, 8.804, 8.568], [10.024, 2.492, 7.552], [2.183, 3.877, 6.0], [6.645, 2.92, 10.047], [4.959, 3.397, 7.946], [0.741, 9.939, 12.458], [9.562, 3.141, 11.543], [3.728, 3.622, 5.57], [8.817, 10.15, 6.267], [9.662, 0.844, 5.535], [1.021, 2.878, 5.405], [1.15, 9.013, 8.565], [6.032, 2.51, 12.61], [6.247, 6.509, 9.419], [2.187, 6.271, 8.058], [0.308, 4.076, 11.954], [3.195, 1.294, 10.991], [5.723, 0.973, 8.345], [9.535, 8.301, 9.859], [2.639, 0.247, 9.905], [6.803, 7.678, 8.418], [1.872, 5.429, 5.591], [10.202, 9.527, 9.049], [5.679, 7.827, 7.249], [3.611, 0.458, 12.342], [5.149, 3.364, 6.318], [10.038, 2.383, 5.924], [9.385, 9.998, 7.768], [8.171, 4.303, 7.746], [5.798, 0.552, 6.763], [4.24, 2.196, 10.2], [9.48, 3.697, 8.494], [8.848, 3.365, 5.384], [9.77, 1.65, 12.2], [4.233, 8.568, 7.054], [8.181, 8.548, 10.72], [9.396, 3.022, 9.942], [7.244, 10.468, 6.384], [8.555, 5.945, 5.614], [9.135, 7.288, 6.334], [2.132, 2.325, 11.688], [5.431, 2.38, 9.126], [8.223, 7.359, 7.692], [0.26, 7.228, 6.511], [1.817, 6.752, 6.547], [8.934, 8.699, 5.532], [9.936, 0.146, 11.667], [1.268, 1.842, 23.122], [5.268, 5.387, 19.423], [3.862, 3.593, 22.037], [8.269, 7.249, 17.399], [9.11, 7.092, 22.014], [4.073, 3.634, 19.897], [2.746, 5.341, 21.741], [6.617, 3.67, 19.276], [7.991, 5.343, 21.729], [2.718, 3.648, 18.225], [5.233, 3.597, 23.51], [7.675, 10.587, 23.547], [6.527, 1.841, 23.133], [0.298, 0.988, 15.022], [3.863, 7.094, 22.034], [8.161, 3.578, 17.89], [9.108, 10.592, 22.013], [2.419, 3.59, 23.558], [6.823, 4.162, 16.568], [9.584, 8.968, 17.789], [7.14, 9.175, 17.863], [6.527, 5.342, 23.13], [10.477, 3.592, 23.489], [1.272, 5.34, 23.124], [9.676, 6.469, 15.971], [9.228, 10.605, 19.874], [9.074, 5.356, 18.026], [5.272, 1.849, 21.552], [5.273, 8.843, 21.55], [7.676, 7.093, 23.545], [2.418, 7.093, 23.55], [4.201, 10.78, 19.855], [7.992, 8.842, 21.726], [10.519, 1.846, 21.532], [6.568, 6.401, 18.296], [6.79, 1.077, 18.196], [10.52, 8.846, 21.534], [4.217, 5.06, 17.699], [1.417, 3.648, 19.79], [6.529, 8.84, 23.129], [5.661, 5.727, 16.257], [7.675, 3.594, 23.547], [1.271, 8.844, 23.121], [3.416, 9.241, 17.387], [3.86, 10.596, 22.033], [5.231, 10.596, 23.505], [1.619, 1.926, 17.901], [2.417, 10.593, 23.554], [2.915, 10.87, 18.338], [4.248, 7.035, 19.935], [5.447, 2.013, 19.411], [7.074, 7.091, 15.869], [10.478, 7.094, 23.488], [5.232, 7.094, 23.51], [9.355, 3.47, 19.774], [1.952, 0.844, 14.09], [4.125, 2.018, 17.898], [2.98, 6.039, 14.186], [1.136, 4.79, 17.59], [10.659, 5.394, 19.395], [9.109, 3.593, 22.014], [10.729, 1.883, 19.454], [2.744, 1.845, 21.739], [10.52, 5.341, 21.536], [2.83, 2.34, 14.902], [2.747, 8.846, 21.74], [5.27, 5.347, 21.551], [1.323, 10.432, 19.459], [10.476, 10.598, 23.487], [7.991, 1.842, 21.735], [5.307, 9.933, 15.729], [10.681, 8.649, 19.469], [4.469, 9.128, 12.149], [10.619, 4.914, 16.15], [6.614, 10.486, 16.67], [4.052, 7.479, 15.484], [9.57, 3.434, 16.093], [2.306, 7.777, 13.276], [1.259, 7.052, 19.235], [2.822, 4.798, 12.598], [8.536, 10.488, 18.215], [9.417, 1.625, 17.855], [9.277, 7.138, 19.881], [9.904, 7.018, 14.077], [5.571, 8.641, 19.266], [4.568, 2.729, 13.956], [10.402, 7.471, 12.186], [9.554, 1.635, 16.014], [8.164, 0.495, 16.08], [2.836, 9.847, 14.93]]}, "run_times": ["melt and quench of 2 cells with the learned potential PET-MAD, 64 runs (162 atoms): 2,296 to 6,358 s each on 4 vCPUs (AMD EPYC, Intel Xeon).", "r²SCAN relaxation, 126 runs (162 atoms): 115 to 1,462 s each on 16 vCPUs (AMD EPYC, Intel Xeon).", "HSE06 single point, 4 runs (162 atoms): 617 to 666 s each on 16 vCPUs (AMD EPYC)."]}